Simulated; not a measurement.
{"formula": "Nd4MgRu", "space_group": "F-43m", "property": "Mössbauer parameters", "of": {"nucleus": "99Ru"}, "method": {"name": "r²SCAN", "program": "our DFT code", "known_error": "In our tests its isomer shifts missed 11 measured ones by 0.06 mm/s on average, of a range of 1.9."}, "notes": ["The parameters are for atoms at rest. Velocities are for the γ ray of 89.4 keV. The coupling is eQVzz, for the excited level's tabulated quadrupole moment Q of +231 mb (Stone, IAEA, INDC(NDS)-0833, 2021).", "The isomer shift is against Ru metal, from the density at the nucleus by a straight line that is fitted to the measured shifts of 11 sites. Four of those are complex ions, which we calculated in salts of our own choice. We haven't compared this nucleus's calculated couplings with measured ones. Any hyperfine field from the 4f moments of Nd is left out.", "The remaining notes are on the crystal's structure and ground state.", "Nd is calculated as trivalent, with its 4f electrons held in the core, so their moment and levels are left out. Its PAW file is pslibrary's, regenerated with an added f projector that was set by agreement with VASP."], "values": {"sites": {"Ru": {"isomer_shift_mm_per_s": 0.19, "quadrupole_coupling_mm_per_s": 0.52, "Vzz_1e21_V_per_m2": 6.72, "asymmetry": 0, "Vzz_axis": "along ⟨111⟩"}}}, "structure": {"cell": {"a": 14.105}, "sites": [["Nd", "16e", 0.0938, 0.0938, 0.0938], ["Nd", "24f", 0.3117, 0, 0], ["Nd", "24g", 0.5616, 0.25, 0.25], ["Mg", "16e", 0.328, 0.328, 0.328], ["Ru", "16e", 0.8873, 0.8873, 0.8873]], "relaxed_in": "r²SCAN", "starting_structure": "a calculated one from the Materials Project"}, "ground_state": {"method": "r²SCAN", "program": "our DFT code", "energy_above_hull_meV_per_atom": 0, "magnetic_order_without_4f_moments": "none"}, "notes_on_the_results": {"notes": ["By Löwdin's projections, Ru's d orbitals hold 7.58 electrons, and dxy + dx²−y² − (dxz + dyz)/2 − dz² is −0.02, with z along the axis of Vzz. These counts move charge from anions to cations, so they compare only between sites with like neighbours, and to about 0.03 electron. A positive imbalance makes Vzz more positive, but uneven p orbitals, which aren't counted, often outweigh it."]}, "run_times": {"this_property": ["Our DFT code, r²SCAN single point with electric field gradients (24 atoms, 7×7×7 k-mesh): 37 s on 16 vCPUs (AMD EPYC).", "Our DFT code, r²SCAN single point with electric field gradients (24 atoms, 5×5×5 k-mesh): 46 s on 4 vCPUs (AMD EPYC).", "Our DFT code, r²SCAN single point (24 atoms, 5×5×5 k-mesh): 84 s on 4 vCPUs (AMD EPYC).", "Together these used 19 vCPU-minutes."]}}